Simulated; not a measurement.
{"formula": "RbZnSb", "space_group": "P-6m2", "property": "spin–orbit splittings at the band edges", "method": {"name": "r²SCAN with spin–orbit coupling", "program": "dft", "known_error": "In our tests on 11 semiconductors with no atom heavier than tellurium, r²SCAN's split-off energies were typically 5% under the measured ones (in Carrier and Wei, arXiv:cond-mat/0403409), while its gaps are usually too narrow, and its spin splittings have had only one test against measurement (Sakano et al., arXiv:1205.3005)."}, "notes": ["The bands, and so the gap, were made self-consistent with spin–orbit coupling, with no atom moved.", "The remaining notes are on the crystal's structure and ground state.", "Without spin–orbit coupling, a narrow gap in r²SCAN+rVV10 of a compound of Sb, Te, Hg or Tl can be too wide as well as too narrow.", "With spin–orbit coupling a gap in r²SCAN+rVV10 is usually too narrow, so it needn't be nearer the real one than the gap without."], "caution": "The crystal's structure or ground state is in some doubt; see the notes after the results.", "structure": {"cell": {"a": 4.519, "c": 5.588}, "sites": [["Rb", "1a", 0, 0, 0], ["Zn", "1d", "1/3", "2/3", 0.5], ["Sb", "1f", "2/3", "1/3", 0.5]], "relaxed_in": "r²SCAN+rVV10", "starting_structure": "a calculated one from the Alexandria database"}, "values": {"r²SCAN_gap_without_the_coupling_eV": 0.86, "r²SCAN_gap_with_the_coupling_eV": 0.68, "valence_top_at": "A", "conduction_bottom_at": "Γ", "valence_spin_splitting_meV": 0, "valence_spin_splitting_coefficient_α_eV_Å": "under 0.05", "conduction_spin_splitting_meV": 0, "conduction_spin_splitting_coefficient_α_eV_Å": "under 0.05"}, "ground_state": {"method": "r²SCAN+rVV10", "program": "dft", "energy_above_hull_meV_per_atom": 5, "magnetic_order": "none"}, "notes_on_the_results": {"notes": ["Without the coupling, neither edge is a threefold level that lies clear of the other bands, so no split-off energy is given.", "Spins at the valence edge: the band's two branches lie within 1 meV of each other. Near A they have no splitting that is linear in k, or one with a coefficient under 0.05 eV Å.", "Spins at the conduction edge: the band's two branches lie within 1 meV of each other. Near Γ they have no splitting that is linear in k, or one with a coefficient under 0.05 eV Å.", "The remaining notes are on the crystal's structure and ground state.", "The crystal lies 5 meV per atom above another structure of this formula, one built by analogy with a form of KZnSb, in space group P6_3/mmc."]}, "run_times": {"this_property": ["r²SCAN single point, 2 runs (3 atoms): 4 s (100 k-points) and 7 s (448 k-points) on 4 vCPUs (Intel Xeon).", "r²SCAN single point with band energies, 2 runs (3 atoms, 294 k-points): 7 s (bands at 6 k-points) and 10 s (bands at 115 k-points) on 4 vCPUs (Intel Xeon).", "r²SCAN+SOC single point with band energies (3 atoms, 180 k-points, with a search for the band edges over many further k-points): 19 s on 4 vCPUs (Intel Xeon).", "Together these used 3.1 vCPU-minutes."]}}